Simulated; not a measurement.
{"material": "amorphous SiO₂/largely crystalline HfO₂ with an oxide layer of 75% Na and 25% Dy", "family": "dipole layers between amorphous silica and largely crystalline hafnia", "design": {"dopant": "Na", "codopant": "Dy", "share": 25}, "added_cations_1e14_per_cm2": {"Dy": 1.81, "Na": 5.44}, "method": "Learned potentials made this structure. NEP89 quenched the two films, and PET-MAD relaxed them, and then, with every mass set to 25 u, melted the middle of the stack at 5000 K, held it at 3200 K for 4.5 ps, cooled it to 1400 K in 9 ps and then to 100 K, and relaxed it. r²SCAN in our DFT code at 500 eV (PAW, Γ point, dipole correction) then relaxed it for up to 12 steps, towards 0.12 eV/Å. Atoms tagged 0 stayed where the potentials put them, and those tagged 2 moved as one body. The undoped stacks' and crystalline oxides' values were calculated beforehand in our DFT code, with the same PAW files. A threshold shift is the vacuum step of a blank, which is the same stack with a layer of HfO₂, less this stack's. The learned potential is poor for open 4f shells, so it melted Y in place of Dy, and only the DFT relaxation tells the two apart. There Dy is trivalent, with its 4f electrons held in the core, so their levels are left out of the gap.", "check_against_measurements": "This method missed its check: for six elements, differences between mean shifts were 0.32 V off, where 0.25 was allowed and predicting no change gives 0.44. That supports a large change's direction, and not its size. The other quantities are unchecked. Measured with Dy alone, in other stacks: about −0.25 V from a 1 nm cap, of which an unknown share reached the interface (Van Elshocht et al., Journal of Vacuum Science and Technology B 27, 209, 2009). No measured shift was compared for Na.", "limits": "There is no silicon channel, gate metal or fixed charge, and the layer was put at the interface by hand. The potentials have no explicit long-range electrostatics. PET-MAD's energies favour large dipoles more than r²SCAN's do, so it probably exaggerates differences between layers. The slab's free faces can set its gap. The melt's height is fixed by an assumed volume for each oxide, which the added thickness mostly repeats.", "note": "This is one small glass. Its step scatters from glass to glass by 0.6 to 1.2 V, depending on the layer, so only the mean of many is a prediction. A state's shares are as our DFT code divides it among the atoms, and another division would give other shares.", "caution": "Some of these results are doubtful; see the notes after them.", "zero_of_the_shifts": "The blank only adds HfO₂ to HfO₂, which should shift nothing, yet its vacuum step lies 0.26 ± 0.05 V from that of the stack with no layer, for an unknown cause. So the zero of these shifts is unsure by about that much, and those from the blank were mostly more negative than the measured ones.", "threshold_shift_of_all_cells_V": {"mean": -1.34, "standard_error": 0.082, "cells": 127, "mean_from_the_stack_with_no_layer": -1.087}, "r2SCAN": {"vacuum_step_hafnia_less_silica_eV": -1.757, "slab_gap_eV": 3.154, "highest_filled_state_shares": {"O": 0.94, "Si": 0.05, "Hf": 0.0, "Na": 0.02, "Dy": 0.0}, "lowest_empty_state_shares": {"O": 0.39, "Si": 0.0, "Hf": 0.61, "Na": 0.0, "Dy": 0.0}, "threshold_shift_V": 0.173, "largest_force_left_eV_per_angstrom": 0.098, "dopants": {"Dy": {"effective_coordination_number": 3.88, "oxygen_bond_angstrom": 2.186, "share_of_its_oxygens_on_Si": 0.67, "share_of_its_oxygens_on_Hf": 0.44}, "Na": {"effective_coordination_number": 3.79, "oxygen_bond_angstrom": 2.316, "share_of_its_oxygens_on_Si": 0.6, "share_of_its_oxygens_on_Hf": 0.5}}, "Si_O_Si_bridges": 39, "oxygens_on_one_Si": 18, "O_O_bonds": 0}, "structure_from_the_learned_potentials": {"cell_angstrom": [10.5, 10.5, 28.0], "elements": "O O Si O O O O Si O O O Si O O O Si O Si Si O O O O O O O Si O Si Si O O O Si O O Si O Si O Si O O O O Si O O Si O Si O O O O Si O O Si O O Si Si O O Si Si O Si Si O O O Hf O Hf O Hf Hf Hf Hf Hf O O O O O Hf O O O O O O O Hf O Hf O Hf O Hf O O Hf O Hf O Hf O O O Hf O O O O Hf O O O O O Hf O Hf Hf O O O Hf O Hf O O O O Hf O Hf O O O O Na O Dy Na Na O O Na Na O Dy O O Na", "tags": "01110110011110011111010011011001010100000110011000001100011110110000110111122212122222121112121122212221112212111122212212121121121111112222212111111111111111", "positions_angstrom": [[8.967, 6.445, 8.075], [7.968, 5.194, 14.987], [2.311, 5.415, 12.466], [5.037, 6.785, 9.629], [9.405, 0.626, 7.961], [3.546, 5.895, 11.554], [9.235, 4.913, 10.219], [9.169, 3.607, 6.206], [5.308, 5.463, 5.247], [3.356, 3.976, 15.546], [8.921, 6.581, 12.265], [7.551, 0.025, 11.743], [4.13, 6.545, 15.627], [7.286, 8.563, 7.839], [1.901, 3.538, 7.488], [2.934, 9.482, 11.126], [8.406, 0.214, 10.396], [2.06, 4.336, 8.938], [9.694, 10.395, 9.456], [2.781, 9.374, 9.507], [4.008, 9.13, 7.328], [3.647, 4.715, 9.002], [6.119, 5.39, 7.68], [0.86, 5.498, 8.748], [7.921, 0.975, 13.002], [0.166, 8.484, 15.157], [3.455, 10.267, 8.323], [9.177, 3.901, 12.64], [4.696, 6.99, 11.191], [6.698, 5.622, 6.128], [3.082, 10.198, 5.166], [0.486, 0.455, 10.117], [2.336, 0.606, 7.499], [9.264, 5.488, 15.878], [7.866, 4.524, 5.781], [1.684, 9.107, 12.069], [9.377, 0.523, 6.334], [7.292, 7.122, 5.772], [1.704, 3.716, 5.885], [3.676, 7.601, 5.032], [1.979, 0.696, 5.905], [4.157, 8.447, 11.542], [7.809, 8.937, 12.292], [3.804, 6.419, 7.212], [4.608, 0.813, 8.846], [3.92, 3.421, 14.059], [5.186, 2.614, 10.85], [8.884, 2.026, 5.882], [8.414, 7.812, 8.749], [9.402, 3.874, 7.791], [4.685, 5.792, 8.403], [0.396, 0.261, 5.757], [1.624, 3.431, 10.131], [2.67, 3.957, 13.073], [2.661, 4.949, 5.323], [9.754, 5.168, 8.696], [0.123, 4.007, 5.524], [0.759, 5.588, 11.9], [7.181, 8.336, 17.258], [6.133, 6.755, 12.043], [7.666, 7.405, 10.112], [7.172, 8.71, 6.205], [9.673, 5.113, 11.764], [3.511, 0.505, 11.303], [8.358, 9.813, 5.836], [4.127, 9.036, 5.711], [3.829, 6.07, 5.629], [2.122, 2.226, 5.329], [7.6, 7.448, 11.698], [4.884, 1.126, 10.53], [5.762, 9.239, 5.539], [9.65, 8.782, 9.106], [6.018, 0.12, 11.234], [7.243, 2.929, 17.518], [8.642, 9.2, 17.34], [3.781, 9.4, 21.433], [0.28, 5.519, 22.913], [2.028, 1.564, 22.536], [2.241, 5.783, 15.613], [7.277, 4.156, 21.443], [5.529, 5.84, 18.907], [2.03, 6.816, 22.541], [9.02, 5.566, 20.961], [7.282, 7.964, 22.968], [9.017, 0.316, 20.95], [0.279, 7.962, 22.964], [3.762, 10.037, 19.216], [0.279, 4.153, 21.438], [7.301, 9.65, 19.431], [1.894, 4.567, 17.392], [5.684, 4.695, 17.12], [5.532, 8.286, 21.152], [9.278, 6.72, 16.938], [2.028, 5.565, 20.958], [3.902, 4.283, 19.235], [0.176, 8.408, 17.135], [7.277, 2.711, 22.965], [7.279, 9.402, 21.433], [9.026, 3.04, 21.149], [9.121, 5.718, 18.837], [9.028, 8.286, 21.149], [0.278, 9.401, 21.434], [7.274, 0.269, 22.907], [2.328, 1.965, 17.617], [5.91, 5.721, 15.343], [0.181, 9.588, 19.217], [9.025, 1.565, 22.535], [5.527, 3.039, 21.152], [1.854, 0.301, 18.792], [5.53, 5.568, 20.959], [5.224, 1.981, 17.678], [5.254, 4.373, 13.882], [0.28, 2.894, 17.46], [5.941, 9.432, 17.317], [3.781, 0.266, 22.906], [2.031, 3.036, 21.146], [0.279, 2.709, 22.958], [8.948, 0.359, 18.831], [5.526, 0.316, 20.948], [3.78, 7.961, 22.963], [7.322, 4.496, 19.225], [2.029, 8.286, 21.149], [7.086, 7.119, 18.459], [5.531, 6.815, 22.546], [7.245, 1.594, 19.057], [3.757, 3.326, 17.466], [5.527, 1.562, 22.536], [0.252, 1.578, 19.007], [3.834, 6.841, 18.838], [0.271, 0.268, 22.906], [5.668, 0.26, 18.833], [1.813, 7.095, 17.047], [1.949, 5.977, 18.863], [1.662, 9.82, 17.09], [0.21, 6.998, 18.996], [8.973, 1.792, 17.364], [7.276, 5.519, 22.923], [9.028, 6.816, 22.545], [3.776, 2.708, 22.965], [3.779, 4.153, 21.44], [2.026, 0.314, 20.953], [0.165, 4.416, 19.267], [3.779, 5.518, 22.915], [6.803, 7.465, 15.923], [6.488, 3.922, 11.893], [0.181, 5.434, 15.132], [0.403, 7.844, 13.206], [1.677, 1.812, 11.504], [3.78, 8.427, 17.107], [3.964, 1.859, 14.19], [2.173, 6.512, 13.681], [5.934, 0.906, 14.355], [0.743, 1.982, 8.639], [9.116, 4.322, 17.139], [8.856, 2.544, 14.342], [7.123, 2.531, 15.609], [0.241, 2.422, 15.538], [2.067, 0.937, 15.306]]}, "structure_after_r2SCAN": {"cell_angstrom": [10.5, 10.5, 28.0], "elements": "O O Si O O O O Si O O O Si O O O Si O Si Si O O O O O O O Si O Si Si O O O Si O O Si O Si O Si O O O O Si O O Si O Si O O O O Si O O Si O O Si Si O O Si Si O Si Si O O O Hf O Hf O Hf Hf Hf Hf Hf O O O O O Hf O O O O O O O Hf O Hf O Hf O Hf O O Hf O Hf O Hf O O O Hf O O O O Hf O O O O O Hf O Hf Hf O O O Hf O Hf O O O O Hf O Hf O O O O Na O Dy Na Na O O Na Na O Dy O O Na", "tags": "01110110011110011111010011011001010100000110011000001100011110110000110111122212122222121112121122212221112212111122212212121121121111112222212111111111111111", "positions_angstrom": [[8.967, 6.445, 8.075], [7.658, 5.125, 14.758], [2.109, 5.459, 12.306], [4.973, 6.827, 9.609], [9.405, 0.626, 7.961], [3.384, 5.938, 11.455], [9.125, 4.88, 10.162], [9.169, 3.607, 6.206], [5.308, 5.463, 5.247], [3.09, 3.909, 15.348], [8.74, 6.508, 12.234], [7.463, -0.026, 11.673], [3.829, 6.48, 15.47], [7.286, 8.563, 7.839], [1.901, 3.538, 7.488], [2.822, 9.512, 11.097], [8.273, 0.17, 10.306], [2.065, 4.339, 8.93], [9.636, 10.407, 9.457], [2.719, 9.384, 9.477], [4.008, 9.13, 7.328], [3.661, 4.695, 8.989], [6.119, 5.39, 7.68], [0.86, 5.498, 8.748], [7.838, 0.931, 12.912], [-0.159, 8.481, 14.933], [3.455, 10.267, 8.323], [9.042, 3.841, 12.562], [4.562, 7.02, 11.153], [6.698, 5.622, 6.128], [3.082, 10.198, 5.166], [0.378, 0.5, 10.187], [2.336, 0.606, 7.499], [8.966, 5.438, 15.624], [7.866, 4.524, 5.781], [1.562, 9.164, 12.028], [9.377, 0.523, 6.334], [7.292, 7.122, 5.772], [1.704, 3.716, 5.885], [3.676, 7.601, 5.032], [1.979, 0.696, 5.905], [4.029, 8.467, 11.538], [7.751, 8.901, 12.233], [3.804, 6.419, 7.212], [4.608, 0.813, 8.846], [3.648, 3.394, 13.849], [5.136, 2.583, 10.901], [8.884, 2.026, 5.882], [8.414, 7.812, 8.749], [9.402, 3.874, 7.791], [4.685, 5.792, 8.403], [0.396, 0.261, 5.757], [1.625, 3.453, 10.136], [2.393, 3.998, 12.928], [2.661, 4.949, 5.323], [9.754, 5.168, 8.696], [0.123, 4.007, 5.524], [0.566, 5.632, 11.755], [6.852, 8.276, 16.988], [5.991, 6.769, 12.02], [7.604, 7.385, 10.077], [7.172, 8.71, 6.205], [9.512, 5.076, 11.71], [3.421, 0.525, 11.259], [8.358, 9.813, 5.836], [4.127, 9.036, 5.711], [3.829, 6.07, 5.629], [2.122, 2.226, 5.329], [7.471, 7.418, 11.655], [4.818, 1.113, 10.525], [5.762, 9.239, 5.539], [9.643, 8.78, 9.142], [5.91, 0.065, 11.238], [6.907, 2.86, 17.259], [8.305, 9.142, 17.083], [3.439, 9.33, 21.171], [-0.063, 5.449, 22.651], [1.686, 1.494, 22.274], [1.947, 5.701, 15.391], [6.934, 4.086, 21.181], [5.194, 5.778, 18.65], [1.687, 6.746, 22.279], [8.677, 5.497, 20.7], [6.939, 7.894, 22.706], [8.675, 0.246, 20.688], [-0.063, 7.892, 22.702], [3.429, 9.943, 18.972], [-0.064, 4.083, 21.176], [6.96, 9.57, 19.172], [1.582, 4.488, 17.164], [5.385, 4.623, 16.885], [5.19, 8.216, 20.89], [8.975, 6.661, 16.693], [1.686, 5.496, 20.696], [3.576, 4.22, 18.999], [-0.147, 8.352, 16.888], [6.934, 2.641, 22.704], [6.936, 9.332, 21.171], [8.683, 2.97, 20.888], [8.787, 5.65, 18.576], [8.686, 8.216, 20.887], [-0.064, 9.331, 21.173], [6.931, 0.199, 22.646], [2.03, 1.898, 17.44], [5.607, 5.683, 15.118], [-0.151, 9.506, 18.948], [8.682, 1.496, 22.274], [5.185, 2.97, 20.89], [1.533, 0.219, 18.536], [5.188, 5.498, 20.698], [4.892, 1.9, 17.445], [4.975, 4.34, 13.67], [-0.008, 2.827, 17.254], [5.603, 9.359, 17.058], [3.438, 0.196, 22.644], [1.688, 2.967, 20.885], [-0.063, 2.64, 22.697], [8.613, 0.291, 18.555], [5.184, 0.247, 20.686], [3.437, 7.891, 22.702], [6.995, 4.429, 18.979], [1.687, 8.217, 20.887], [6.748, 7.049, 18.179], [5.188, 6.745, 22.284], [6.923, 1.504, 18.783], [3.451, 3.253, 17.241], [5.185, 1.492, 22.274], [-0.088, 1.485, 18.766], [3.5, 6.772, 18.582], [-0.071, 0.199, 22.644], [5.33, 0.172, 18.564], [1.457, 7.013, 16.807], [1.612, 5.913, 18.615], [1.361, 9.75, 16.838], [-0.13, 6.913, 18.789], [8.66, 1.732, 17.085], [6.934, 5.45, 22.662], [8.686, 6.747, 22.283], [3.434, 2.639, 22.704], [3.437, 4.083, 21.178], [1.684, 0.244, 20.691], [-0.172, 4.335, 19.016], [3.437, 5.449, 22.653], [6.518, 7.427, 15.64], [6.404, 4.002, 11.789], [-0.112, 5.391, 14.887], [0.184, 7.874, 12.998], [1.61, 1.868, 11.574], [3.438, 8.369, 16.831], [3.63, 1.829, 13.932], [1.94, 6.554, 13.523], [5.65, 0.961, 13.953], [0.755, 1.97, 8.661], [8.819, 4.261, 16.87], [8.638, 2.478, 14.235], [6.782, 2.476, 15.368], [0.044, 2.354, 15.352], [1.793, 0.852, 15.065]]}, "notes_on_the_results": {"known_limit": "Where our DFT code holds a lanthanide's 4f shell in the core, it uses pslibrary's PAW files with an added f projector. That projector was set by agreement with VASP, so a repeat in VASP isn't wholly independent. "}, "run_times": ["melt and quench of 2 cells with the learned potential PET-MAD, 64 runs (158 atoms): 2,603 to 5,170 s each on 4 vCPUs (AMD EPYC, Intel Xeon).", "r²SCAN relaxation in our DFT code, 127 runs (158 atoms): 119 to 779 s each on 16 vCPUs (AMD EPYC, Intel Xeon).", "HSE06 single point in our DFT code, 4 runs (158 atoms): 431 to 1,361 s each on 16 vCPUs (AMD EPYC, Intel Xeon)."]}